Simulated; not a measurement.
{"formula": "Li2BaPu2O7", "space_group": "I4/mmm", "property": "relaxed structure and formation energy", "method": {"name": "r²SCAN", "program": "dft", "known_error": "On compounds of Pa to Cm in our tests, with or without rVV10, it missed over 50 measured formation enthalpies by 0.07 to 0.08 eV per atom and 147 volumes by 2.2% on average."}, "notes": ["A learned potential took the relaxation's first steps, and DFT finished it. No distortion of lower symmetry was looked for, except any that an order of spins or orbitals brings, so the crystal may be unstable against one.", "The values with spin–orbit coupling rest on a further run, with no atom moved and the spins started along c. All the others leave it out. With Pa to Cm we haven't tested the coupling's effect on the formation energy against measurement, and it can differ much between functionals and between programs.", "The hull is built from a list of measured and predicted phases of these elements, in the same method. Most of those were relaxed by a learned potential and then loosely by DFT, which in a few left the potential's cell as it was.", "In our tests the cohesive energies of Th to Cm missed by up to 1 eV per atom.", "The density takes Pu's mass number as 244.", "A label such as O1 counts that element's sites, in the structure's order.", "The formation energy is relative to bcc Li, bcc Ba, distorted δ-Pu (not its usual form, antiferromagnetic in r²SCAN, unlike the real metal) and O₂ molecules.", "Our list of phases has no other structure of this formula, so none was compared.", "A partly filled 5f shell has several states in r²SCAN, and a calculation can end in one that is up to 0.1 eV per atom above the lowest, with another gap and another ranking of the magnetic orders.", "The moments on plutonium are the spins alone, without the orbital moment, which opposes the spin and is usually as large or larger. The real moments on plutonium, and their order, may be quite different, or they may vanish.", "Plutonium has no stable isotope, so this crystal is radioactive.", "r²SCAN can choose the wrong magnetic order, or give one to a crystal that really has none."], "caution": "Some of these results are doubtful; see the notes after them.", "values": {"formation_energy_eV_per_atom": -2.857, "energy_above_hull_meV_per_atom": 78, "cohesive_energy_eV_per_atom": 5.49, "band_gap_eV": 0.97, "gap_is_direct": false, "least_direct_gap_eV": 1.05, "density_g_per_cm3": 7.45, "volume_Å3_per_atom": 13.96, "magnetic_order": "antiferromagnetic", "kind_of_order_is_decided_in_this_method": true, "net_moment_μB_per_formula_unit": 0.0, "formation_energy_with_spin_orbit_eV_per_atom": -2.917, "band_gap_with_spin_orbit_eV": 0.92, "dimensions_of_bonding": 3, "is_polar": false, "nearest_neighbours_Å": {"Pu–O": 1.99, "Li–O": 2.18, "Ba–O": 2.93}, "neighbours": {"Li": "6 O (4 at 2.18 and 2 at 2.55 Å) [LiO₆ octahedron, uneven bonds, angles 80 to 100°]", "Ba": "12 O (8 at 2.93 and 4 at 3.03 Å) [BaO₁₂ cuboctahedron]", "Pu": "6 O (1 at 1.99, 4 at 2.15 and 1 at 2.17 Å) [PuO₆ octahedron, angles 85 to 95°]", "O1": "2 Pu at 2.17 Å (180° apart) and 4 Ba at 3.03 Å", "O2": "1 Pu at 1.99 Å and 4 Li at 2.18 Å", "O3": "2 Pu at 2.15 Å (171° apart), 1 Li at 2.55 Å and 2 Ba at 2.93 Å"}, "shortest_distances_of_other_pairs_Å": {"Li–Li": 3.03, "Li–Pu": 3.2, "Ba–Pu": 3.73}, "lowest_mixture_of_other_formulas": [{"formula": "LiBa2PuO6", "space_group": "C2/m", "share_of_atoms": 0.417, "formation_energy_eV_per_atom": -2.827, "structure_is_from": "Alexandria"}, {"formula": "Li3PuO4", "space_group": "I4/mmm", "share_of_atoms": 0.333, "formation_energy_eV_per_atom": -2.588, "structure_is_by_analogy": true}, {"formula": "PuO2", "space_group": "Fm-3m", "share_of_atoms": 0.25, "formation_energy_eV_per_atom": -3.581, "structure_is_from": "the Materials Project"}], "energy_above_that_mixture_meV_per_atom": 78}, "structure": {"cell": {"a": 4.292, "c": 18.186}, "sites": [["Li", "4d", 0, 0.5, 0.25], ["Ba", "2a", 0, 0, 0], ["Pu", "4e", 0, 0, 0.3806], ["O", "2b", 0, 0, 0.5], ["O", "4e", 0, 0, 0.2711], ["O", "8g", 0, 0.5, 0.11]], "relaxed_in": "r²SCAN", "before_relaxation": {"source": "a calculated one from the Alexandria database", "space_group": "I4/mmm", "cell": {"a": 4.302, "c": 18.488}, "sites": [["Li", "4d", 0, 0.5, 0.25], ["Ba", "2a", 0, 0, 0], ["Pu", "4e", 0, 0, 0.382], ["O", "2b", 0, 0, 0.5], ["O", "4e", 0, 0, 0.2736], ["O", "8g", 0, 0.5, 0.1091]]}}, "notes_on_the_results": {"notes": ["Through its 6 O, Li shares edges with 4 Li and 4 Pu, and corners with 4 Li (Li–O–Li 160°) and 4 Ba. Through its 12 O, Ba shares faces with 4 Ba and 8 Pu, and corners with 8 Li and 4 Ba. Through its 6 O, Pu shares faces with 4 Ba, edges with 4 Li, and corners with 5 Pu (Pu–O–Pu 171 to 180°).", "A distortion to a lower symmetry strains the crystal by up to 0.2% and shifts atoms by up to 0.06 Å, which is averaged out in the structure that is given.", "The band gap is indirect, from the zone-boundary point k = (0.5, 0, 0.5) to the zone-boundary point k = (0.5, 0.5, 0). The least direct gap lies at the zone-boundary point k = (0.5, 0, 0.5). r²SCAN puts the filled 5f levels of plutonium too high and the empty ones too low, so the real gap may be much wider than r²SCAN's, as it was by 1.5 to 2 eV in our tests of three dioxides. Here k is in the reciprocal axes of the conventional cell."]}, "run_times": {"relaxation_and_ground_state": ["The learned potential PET-OMat, first guess at the structure, which DFT may not use (12 atoms): 9 s on 4 vCPUs (Intel Xeon).", "r²SCAN single point, 10 runs (12 atoms): from 22 s (243 k-points, light settings) to 1.7 min (147 k-points, spin-polarised, light settings) on 4 vCPUs (Intel Xeon), summing to 9.1 min.", "r²SCAN single point, 24 runs (spin-polarised): from 14 s (24 atoms, 100 k-points, light settings) to 7.7 min (24 atoms, 135 k-points) on 16 vCPUs (Intel Xeon), summing to 36 min.", "r²SCAN relaxation, 4 runs (spin-polarised): from 52 s (12 atoms, 243 k-points, 4 steps) to 2.3 min (24 atoms, 80 k-points, 11 steps) on 16 vCPUs (Intel Xeon), summing to 5.1 min.", "r²SCAN single point with band energies, 2 runs (12 atoms, 243 k-points, spin-polarised): 3.0 min (bands at 45 k-points) and 4.2 min (bands at 220 k-points) on 16 vCPUs (Intel Xeon).", "r²SCAN single point with band energies (12 atoms, 64 k-points, bands at 12 k-points, spin-polarised): 4.5 min on 4 vCPUs (Intel Xeon).", "r²SCAN+SOC single point with band energies (12 atoms, 64 k-points, bands at 12 k-points): 83 s on 16 vCPUs (AMD EPYC).", "Together these used 14 vCPU-hours."]}}